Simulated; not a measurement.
{"formula": "Ra4Au", "space_group": "Pm-3m", "property": "Mössbauer parameters", "of": {"nucleus": "197Au"}, "method": {"name": "r²SCAN", "program": "dft", "known_error": "In our tests on ten salts, and no alloy, its splittings missed the measured ones by 0.4 mm/s on average, and by as much where they were small."}, "notes": ["The parameters are for atoms at rest. They are calculated with harder PAW data than usual. Velocities are for the γ ray of 77.3 keV.", "The line was fitted to shifts from −1.47 to +2.45 mm/s, so one outside that range may be further off.", "The values leave out spin–orbit coupling.", "The remaining notes are on the crystal's structure and ground state.", "Nearly all the compounds of Ra from which the hull is built are copies of like elements' compounds, so a missing competing phase is likelier than usual."], "structure": {"cell": {"a": 6.764}, "sites": [["Ra", "1a", 0, 0, 0], ["Ra", "3c", 0, 0.5, 0.5], ["Au", "1b", 0.5, 0.5, 0.5]], "relaxed_in": "r²SCAN", "starting_structure": "a guess, made by putting other elements into another crystal's structure, with its cell estimated from like compounds, by learned potentials and a fit to DFT's volumes"}, "values": {"sites": {"Au": {"isomer_shift_mm_per_s": null, "quadrupole_splitting_mm_per_s": 0}}}, "ground_state": {"method": "r²SCAN", "program": "dft", "energy_above_hull_meV_per_atom": 0, "magnetic_order": "none"}, "notes_on_the_results": {"notes": ["At Au the isomer shift comes out as +8.80 mm/s.", "By Löwdin's projections, Au's d orbitals hold 9.71 electrons. These counts move charge from anions to cations, so they compare only between sites with like neighbours, and to about 0.03 electron.", "The isomer shift is against a source in Pt, from the density at the nucleus by a straight line that is fitted to the measured shifts of 12 sites. It misses those by nearly a fifth of their range, so the shift isn't given as a value."]}, "run_times": {"this_property": ["r²SCAN single point with electric field gradients, 2 runs (5 atoms, 800 eV cutoff): 80 s (686 k-points) and 1.9 min (1,372 k-points) on 4 vCPUs (Intel Xeon).", "r²SCAN single point (5 atoms, 500 k-points): 44 s on 4 vCPUs (Intel Xeon).", "Together these used 16 vCPU-minutes."]}}